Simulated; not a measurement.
{"fragment": "CH3O", "formula": "CH3O", "covered_by": "hfac*, 3 in the cell, or 1.6 a nm²", "abbreviations": {"hfac": "hexafluoroacetylacetonate, C5HO2F6"}, "face": "Ir(211)", "about": "Part of a network of reactions for the thermal atomic layer deposition of Ir on itself. The slab was cut from the crystal at rev-vdW-DF2's lattice (a = 3.859 Å), and is 8.5 Å thick, with its lowest 50% of atoms held. It has (111) terraces three atoms wide, between (100) steps. In rev-vdW-DF2's tests of this slab with Cl, CO and an adatom, a finer k-mesh than the energies' moved an energy of adsorption by up to 0.008 eV (0.4%), a wider cell (where the site was the same) by 0.009 eV (0.5%), and more held layers by 0.02 eV (1.2%), where the percentages are of those energies' mean size.", "method": "Plane-wave PAW DFT in our DFT code. rev-vdW-DF2 made the structures and vibrations, from starts that learned potentials proposed, and r²SCAN+rVV10, optB88-vdW and RPBE are single points on those structures. optB88-vdW is close kin to rev-vdW-DF2, so their agreement shows little. RPBE has no dispersion, so it binds large fragments too weakly, to the slab and to each other. A star marks what is adsorbed. Energies are electronic, with no zero-point energy unless they say so. PET-MAD ran with D3 dispersion. The slab is Ir120, with its lowest 60 atoms held, in a cell of 1.82 nm² by 27.5 Å, with a dipole correction. Its k-mesh is 2×2 shifted for structures and 2×2 shifted for energies, which are extrapolated from a Gaussian smearing of 0.2 eV. Each energy had a search for lower electronic states. rev-vdW-DF2's also tested for a magnet, and the other methods have spin only where it found one. In a bond or a structure the slab's atoms are marked (s) and the layer's (l), and z is from the slab's highest atom under the layer alone. Atoms count as bonded within 1.22 times the sum of their covalent radii plus 0.1 Å, and hollows of different stacking aren't told apart. Wavenumbers are with the slab held still, so by the reduced mass the stretch of a bond to one of its atoms is too low, by up to about half where that atom is much the lighter. The layer is held still too, so the stretch of a heavy atom's bond to one of its light atoms can be several times too low. The layer's copies are spectators, and whatever the equation names is added to them. Every structure has that same count, which stay whole on the slab but are arranged anew, and its energy is taken against the layer alone, as its own search arranged it, which needn't be the lowest way. What is added can squeeze the spectators into the rest of a small cell, which can cost more than on a wide face at this coverage. Only a metal atom that is added, bare or in a complex, may bond to spectators, and not if one of its ligands is their like. Any other bond to one counts as another species, and so as another step. Whether such a layer would form, or last at a process's temperature, isn't tested here.", "the_layer_alone_in_rev-vdW-DF2": {"copies_by_their_bonds": {"C to 1 Ir (×2); O to 1 Ir (×2)": 2, "C to 1 Ir (×2); O to 1 Ir": 1}}, "known_errors": ["Against 9 binding energies of H, O and small molecules on Ru, Rh and Ir, derived from measurements, the mean absolute error was 0.33 eV (29% of the mean size) in rev-vdW-DF2, 0.49 (43%) in r²SCAN+rVV10, 0.33 (29%) in optB88-vdW and 0.29 (25%) in RPBE. In rev-vdW-DF2, all of them were too strong. RPBE's error is mostly that of NH₃ and two alkanes, which it binds too weakly or not at all. In rev-vdW-DF2, 7 differences between them of over 0.2 eV (0.61 on average) were 25% off, and 100% had the right sign. So rev-vdW-DF2 missed our pass mark (0.2 eV and 25%, with differences under 50% off and 85% right in sign). Trends between faces are barely tested. No measured case had a halogen, a precursor or a large ligand, or was on Mo or a compound.", "That check is of clean faces. Among spectators only two values were checked, water's binding among O on Ru and CO's barrier to burning among O on Rh (with 0.44 of a layer, against the measured 0.5), and the mean absolute error was 0.18 eV (20% of the mean size) in rev-vdW-DF2, 0.33 (37%) in r²SCAN+rVV10, 0.18 (21%) in optB88-vdW and 0.27 (30%) in RPBE. These are too few for a pass.", "A lower arrangement may exist. A fragment that is no step's reactant has seldom had such a start.", "Of 161 random states and tops on covered faces, a search twice as long from another seed found one lower by over 0.1 eV for 29 (18%), by 1.12 eV at most, and only a higher one for 25. It found one for 1 of the 2 that had none.", "In 14 random cases with no spin in the narrower cells, VASP's r²SCAN+rVV10 gave the saddles' heights over their two ends within 0.008 eV of this program's on average (1.0% of their mean size), and 0.04 eV at worst."], "search": "The learned potential PET-MAD relaxed 66 starts, and then 32 changes to the lowest. Some were set aside, as it bonded to a spectator (8 starts); it broke up (3 starts). Another learned potential relaxed the lowest again. DFT relaxed 4 of the proposed structures.", "reaction": "CH4(g) + H2O(g) → CH3O* + 1.5 H2(g)", "its_energy_eV": {"covered": {"rev-vdW-DF2": 0.04, "r²SCAN+rVV10": 0.02, "optB88-vdW": 0.03, "RPBE": 0.69, "range": "0.67 eV, 344% of their mean size (0.02 eV without RPBE)", "signs": "too near zero to tell"}, "clean": {"rev-vdW-DF2": 0.26, "r²SCAN+rVV10": 0.21, "optB88-vdW": 0.18, "RPBE": 0.98}}, "rise_from_the_clean_face_eV": {"rev-vdW-DF2": -0.21, "r²SCAN+rVV10": -0.19, "optB88-vdW": -0.15, "RPBE": -0.28, "range": "0.13 eV, 63% of their mean size (0.06 eV without RPBE)", "signs": "agree"}, "in_rev-vdW-DF2": {"bonded": "O to 2 Ir", "bonded_on_the_clean_face": "O to 2 Ir", "bonds_to_the_slab_Å": {"O5–Ir(s)": [2.08, 2.08]}, "own_bonds_Å": {"C1–H2": 1.1, "C1–H3": 1.1, "C1–H4": 1.1, "C1–O5": 1.44}, "bader_charge_e": -0.36, "bader_charges_e": {"C1": 0.45, "H2": 0.04, "H3": 0.05, "H4": 0.04, "O5": -0.94}, "work_function_eV": {"the_layer_alone": 5.92, "with_it": 5.63}, "wavenumbers_cm-1": "73 117 128 185 347 366 954 1113 1127 1405 1423 1431 2936 3018 3029", "to_the_nearest_spectators_Å": ["H3–F(l) 2.46", "H2–O(l) 3.68", "H2–F(l) 4.43"], "structure_Å": "C1 0.00 0.00 2.72; H2 0.11 0.95 3.27; H3 -1.06 -0.22 2.56; H4 0.48 -0.82 3.28; O5 0.69 0.13 1.46; Ir(s) 0.06 1.40 -0.06; Ir(s) 0.60 -1.28 -0.05; F(l) -3.38 -0.93 2.12; O(l) -0.75 4.29 1.99; F(l) 3.77 3.40 3.71"}, "notes": ["Some of the clean face's values are from a cell of another width."], "run_times": ["a search for a fragment's layers with the learned potential PET-MAD (218 atoms): 7,757 s on 16 vCPUs (AMD EPYC).", "anneals by molecular dynamics, and relaxations with a learned potential, and not DFT (162 atoms): 133 s on one shared H100.", "relaxations with a learned potential, and not DFT, 2 runs (162 to 167 atoms): 2 to 3 s each on one shared H100.", "rev-vdW-DF2 relaxation of a slab in our DFT code, 8 runs (162 to 167 atoms): 438 to 2,652 s each on 16 vCPUs (AMD EPYC, Intel Xeon).", "rev-vdW-DF2 single point on a slab in our DFT code, with a search for lower electronic states, 4 runs (162 to 167 atoms): 148 to 1,115 s each on 16 vCPUs (AMD EPYC, Intel Xeon).", "a search for a fragment's poses with the learned potential PET-MAD (125 atoms): 176 s on 16 vCPUs (Intel Xeon).", "a search for a fragment's poses among spectators with the learned potential PET-MAD (167 atoms): 934 s on 16 vCPUs (AMD EPYC).", "r²SCAN+rVV10 single point on a slab in our DFT code, with a search for lower electronic states, 2 runs (162 to 167 atoms): 319 to 352 s each on 16 vCPUs (AMD EPYC).", "optB88-vdW single point on a slab in our DFT code, with a search for lower electronic states, 2 runs (162 to 167 atoms): 113 to 128 s each on 16 vCPUs (AMD EPYC).", "RPBE single point on a slab in our DFT code, with a search for lower electronic states, 2 runs (162 to 167 atoms): 130 to 298 s each on 16 vCPUs (AMD EPYC, Intel Xeon).", "rev-vdW-DF2 force constants of an adsorbate by finite differences in our DFT code (167 atoms): 5,757 s on 16 vCPUs (Intel Xeon)."]}